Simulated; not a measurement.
{"conductor": "MoP (WC type)", "boundary": "(30-35) twin boundary", "disorientation_deg": 89, "series": ["The resistance of grain boundaries in MoP (WC type): twins by 180° on planes through [1-210]", "The resistance of the (30-35) twin boundary in WC type conductors"], "method": "Landauer transmission at zero bias between two semi-infinite perfect crystals, from plane-wave PAW DFT in our DFT code, in r²SCAN, PBEsol and LAK (the meta-GGA of Lebeda, Aschebrock and Kümmel), all on one structure. The junction's potential comes from a slab of 212 atoms, with about 15 Å or more of each crystal, k-points that span 57 Å or more, Fermi–Dirac occupations at 300 K and no search for lower electronic states. Each crystal's potential comes from a bulk run of its own. The plane waves fade out smoothly around 450 eV in r²SCAN, 300 eV in PBEsol and 570 eV in LAK. The conductance per area, G, is averaged over the electrons' energies at 300 K, with the atoms at rest, and is summed over 355 inequivalent k-points in r²SCAN, which the program refined. With G₁ and G₂ the perfect crystals' ballistic conductances, the specific resistance is 1/G − (1/G₁ + 1/G₂)/2, a formula that takes the arriving electrons' directions to be randomised. 1 fΩ m² is 10⁻¹⁵ Ω m². In r²SCAN, PBEsol and LAK we left out the program's second self-consistent run, at 300 K and on refined k-points.", "structure_found_by": "The clean boundary is flat, ordered and at 0 K. 4,409 trials on interatomic potentials, ranked by the learned potential PET-MAD, proposed its forms, at the crystal's own composition. r²SCAN relaxed the best in a periodic bicrystal, whose boundaries are about 14 Å apart, and this is the lowest that ended soundly, or the simplest that ties with it. It was then set between two perfect crystals at r²SCAN's lattice, which were held at the offset of that bicrystal's grains, and r²SCAN relaxed the 26 Å between them again, in a slab with about 7 Å or more of each.", "tests": "On 15 ordered grain boundaries in 11 conductors, 25 Å of each crystal in the slab changed the resistance by at most 0.5%. Relaxing a region about 10 Å thicker around each of those boundaries changed its resistance by at most 2%. As a second code, SIESTA with TBtrans repeated 200 of our smaller ordered boundaries in PBEsol, on the same structures and by the same formula. Of those, 95 had a guest, and 183 were drawn at random. It gave no result on 2 more. Our DFT code's whole resistance differed from SIESTA's by a median 1.3%, and by at most 20%.", "lab_check": "We found no usable measurement of the resistance of a boundary or fault in such a compound. On elemental metals' clean boundaries this method missed its lab check, as in earlier studies, since real polycrystals resisted up to several times as much.", "results": {"r²SCAN": {"specific_resistance_fOhm_m2": 1.77, "conductance_per_fOhm_m2": 0.3154, "perfect_crystal's_ballistic_conductance_per_fOhm_m2": 0.715, "percent_of_channels_reflected": 55.9, "program's_estimate_of_the_k_sum's_error_in_the_conductance_percent": 0.6}, "PBEsol": {"specific_resistance_fOhm_m2": 1.73, "conductance_per_fOhm_m2": 0.3232, "perfect_crystal's_ballistic_conductance_per_fOhm_m2": 0.732, "percent_of_channels_reflected": 55.9, "program's_estimate_of_the_k_sum's_error_in_the_conductance_percent": 0.6}, "LAK": {"specific_resistance_fOhm_m2": 1.82, "conductance_per_fOhm_m2": 0.3077, "perfect_crystal's_ballistic_conductance_per_fOhm_m2": 0.7, "percent_of_channels_reflected": 56.0, "program's_estimate_of_the_k_sum's_error_in_the_conductance_percent": 0.7}}, "range_across_methods_as_percent_of_their_mean": 5.2, "resistivity_that_one_such_boundary_across_a_line_every_10_nm_would_add_uOhm_cm": {"r²SCAN": 17.7, "PBEsol": 17.3, "LAK": 18.2}, "copper_calculated_likewise": {"boundary": "Σ5 (210)[001] symmetric tilt boundary", "specific_resistance_fOhm_m2": {"r²SCAN": 0.142, "PBEsol": 0.14, "LAK": 0.146}, "this_boundary's_over_that": {"r²SCAN": 12, "PBEsol": 12, "LAK": 12}}, "the_boundary": {"about": "In r²SCAN, for the clean boundary in the periodic bicrystal. A bond joins unlike atoms within 3.07 Å. An atom is disturbed if its neighbours lie, as a root mean square, over a tenth of the shortest bond from their places in either grain.", "lattice_constants_A": [3.235, 3.235, 3.181], "energy_J_m2": 1.466, "excess_volume_A3_per_A2": 0.17, "repeat's_area_A2": 54.8, "the_boundary's_plane_is": "no mirror or glide plane", "disturbed_atoms_per_nm2": 34.6, "net_bonds_missing_per_nm2": 9.1, "shortest_distances_A": {"bicrystal": {"Mo–Mo": 2.83, "Mo–P": 2.36, "P–P": 2.29}, "bulk": {"Mo–Mo": 3.18, "Mo–P": 2.45, "P–P": 3.18}}}, "its_electrons": {"method": "r²SCAN", "percent_reflected_at_0.15_eV_below_the_Fermi_level_at_it_and_0.15_eV_above": [57, 56, 55], "least_and_most_Bader_charge_e": {"between_the_crystals": {"Mo": [0.66, 0.84], "P": [-0.98, -0.52]}, "in_the_lower_crystal": {"Mo": 0.82, "P": -0.81}}}, "structure": {"repeat_in_the_plane_A": [[3.2352, 0.0, 0.0], [-1.6176, 16.9511, 0.0]], "lower_crystal": {"fills_the_heights_below_A": 0.811, "vectors_A": [[-3.2352, 0.0, 0.0], [1.6176, -16.9511, 0.0], [0.0, 6.4222, 0.5258]], "atoms_A": [["Mo", 1.618, 7.021, 5.15], ["P", 0.0, 6.898, 6.99]]}, "atoms_between_A": [["Mo", 0.0, 6.501, 0.943], ["P", 0.0, 4.057, 1.2], ["Mo", 0.0, 12.917, 1.476], ["P", 0.0, 10.485, 1.74], ["Mo", 1.618, 2.385, 1.986], ["P", 0.0, 16.892, 2.25], ["Mo", 1.618, 8.821, 2.527], ["P", 1.618, 6.384, 2.781], ["Mo", 1.618, 15.222, 3.048], ["P", 1.618, 12.79, 3.323], ["Mo", 0.0, 4.708, 3.554], ["P", 0.0, 2.255, 3.817], ["Mo", 0.0, 11.137, 4.122], ["P", 0.0, 8.707, 4.384], ["Mo", 1.618, 0.582, 4.611], ["P", 0.0, 15.093, 4.884], ["Mo", 1.618, 7.039, 5.14], ["P", 1.618, 4.585, 5.377], ["Mo", 1.618, 13.438, 5.703], ["P", 1.618, 11.014, 5.99], ["Mo", 0.0, 2.902, 6.162], ["P", 0.0, 0.451, 6.44], ["Mo", 0.0, 9.367, 6.768], ["P", 0.0, 6.928, 6.982], ["Mo", 0.0, 15.733, 7.256], ["P", 0.0, 13.308, 7.559], ["Mo", 1.618, 5.242, 7.709], ["P", 1.618, 2.773, 7.972], ["Mo", 1.618, 11.678, 8.389], ["P", 1.618, 9.266, 8.649], ["Mo", 0.0, 1.097, 8.802], ["P", 1.618, 15.617, 9.089], ["Mo", 0.0, 7.588, 9.352], ["P", 0.0, 5.133, 9.513], ["Mo", 0.0, 13.967, 9.939], ["Mo", 1.618, 3.441, 10.259], ["P", 0.0, 11.556, 10.293], ["P", 1.618, 0.982, 10.611], ["Mo", 1.618, 9.911, 11.06], ["P", 1.618, 7.493, 11.163], ["Mo", 1.618, 16.242, 11.513], ["P", 1.618, 13.842, 11.789], ["Mo", 0.0, 5.779, 11.871], ["P", 0.0, 3.406, 12.063], ["Mo", 0.0, 12.277, 12.771], ["Mo", 1.618, 1.751, 12.851], ["P", 0.0, 9.683, 13.044], ["P", 0.0, 15.654, 13.322], ["Mo", 1.618, 7.927, 13.53], ["P", 1.618, 5.428, 13.587], ["Mo", 0.0, 0.023, 14.469], ["P", 0.0, 2.387, 14.636], ["P", 1.618, 12.83, 14.763], ["Mo", 1.618, 10.449, 14.812], ["Mo", 1.618, 3.974, 15.503], ["Mo", 0.0, 14.528, 15.624], ["P", 1.618, 6.481, 15.601], ["P", 1.618, 0.059, 16.245], ["Mo", 0.0, 8.148, 16.265], ["P", 0.0, 10.594, 16.584], ["Mo", 0.0, 1.738, 17.011], ["P", 0.0, 4.162, 17.269], ["Mo", 1.618, 12.273, 17.316], ["P", 1.618, 14.662, 17.556], ["Mo", 1.618, 5.842, 17.995], ["P", 1.618, 8.263, 18.168], ["Mo", 0.0, 16.287, 18.496], ["P", 1.618, 1.829, 18.816], ["Mo", 0.0, 9.925, 18.942], ["P", 0.0, 12.374, 19.177], ["Mo", 0.0, 3.509, 19.598], ["P", 0.0, 5.957, 19.82], ["Mo", 1.618, 14.038, 19.996], ["P", 1.618, 16.453, 20.333], ["Mo", 1.618, 7.637, 20.567], ["P", 1.618, 10.06, 20.8], ["Mo", 1.618, 1.163, 21.134], ["P", 1.618, 3.63, 21.41], ["Mo", 0.0, 11.722, 21.579], ["P", 0.0, 14.15, 21.852], ["Mo", 0.0, 5.306, 22.178], ["P", 0.0, 7.748, 22.408], ["Mo", 1.618, 15.807, 22.68], ["P", 0.0, 1.302, 22.965], ["Mo", 1.618, 9.414, 23.191], ["P", 1.618, 11.842, 23.433], ["Mo", 1.618, 2.974, 23.751], ["P", 1.618, 5.428, 24.008], ["Mo", 0.0, 13.507, 24.235], ["P", 0.0, 15.941, 24.519], ["Mo", 0.0, 7.1, 24.779], ["P", 0.0, 9.535, 25.034], ["Mo", 0.0, 0.657, 25.312], ["P", 0.0, 3.104, 25.58], ["Mo", 1.618, 11.2, 25.823], ["P", 1.618, 13.632, 26.083], ["Mo", 1.618, 4.773, 26.364], ["P", 1.618, 7.217, 26.62]], "upper_crystal": {"fills_the_heights_above_A": 26.75, "vectors_A": [[3.2352, 0.0, 0.0], [-1.6176, 16.9511, 0.0], [0.0, -6.4222, 0.5258]], "atoms_A": [["Mo", 0.0, 9.93, 18.994], ["P", 1.618, 10.053, 20.835]]}}, "run_times": ["r²SCAN relaxation between two leads, in our DFT code (152 atoms): 18 s on one H100.", "r²SCAN transmission in our DFT code (212 atoms): 4,191 s on 32 vCPUs (AMD EPYC 9755).", "PBEsol transmission in our DFT code (212 atoms): 200 s on one H100.", "LAK transmission in our DFT code, in which at least one calculation stopped for want of memory (212 atoms): 978 s on 32 vCPUs (Intel Xeon).", "LAK transmission in our DFT code (212 atoms): 224 s on one H100."]}